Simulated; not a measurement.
{"material": "amorphous Ti₀.₉Ta₀.₁O₁.₇₆N₀.₂ on GaN", "family": "amorphous insulators on GaN and silicon carbide", "design": {"channel": "GaN", "host": "Ti", "guest": "Ta", "share": 0.1, "nitrogen": 0.1}, "what": "one cell of amorphous Ti₀.₉Ta₀.₁O₁.₇₆N₀.₂", "formula": "Ta4Ti32N8O62", "method": "Quenched from the melt with the learned potential PET-MAD, which also gave the vibrations, and relaxed with its cell in r²SCAN (our DFT code). The gap with vibrations is from one snapshot, so its difference from the gap at rest is noisy. A gap is at Γ. It passes over one filled level for every 20 anions, and up to as many empty ones that are spread over fewer than ten atoms. The number of empty levels that are passed over is 1 in r²SCAN, 1 in HSE06, and in dielectric-dependent PBE0 1 at rest and 2 in the snapshot. So those four gaps may not all end on the same level. With 1 empty level passed over in each, and the same filled ones, the gaps would be 2.96, 4.02, 4.20 and 3.91 eV. Our DFT code is version 0.2.0, and VASP is version 6.6.1, in our patched build r10. PET-MAD gives forces in two ways, as the gradient of its energy and by a quicker direct prediction, which needn't agree with it. This cell was quenched with the gradient, and the glasses in the method's own check against measurements with the direct forces. The optical permittivity is from r²SCAN in VASP.", "check_against_measurements": {"summary": "Barriers for holes were compared with 18 photoemission values from three groups, mostly of simple oxides on GaN. A change of insulator within one group's values was 0.63 eV off, against 1.03 eV for predicting no change, but among the metal oxides alone it was hardly better than predicting no change. Barriers for electrons failed the same check (1.6 eV off, no better than no change), and oxynitrides, the interface's own dipole and the other properties are unchecked.", "properties": {"barrier for holes": {"bar": "missed, with an error in a change of 0.63 eV, where 0.5 was allowed and predicting no change gives 1.03", "least_change_taken_as_resolved": "0.65 eV"}}, "failed": {"barrier for electrons": "an error in a change of 1.63 eV, against a bar of 0.50 and 1.60 for predicting no change"}}, "known_limit": "Against 12 measured cases on GaN and SiC, ten of this method's conduction edges were within about 0.8 eV, as often high as low. MgO's was about 3 eV too low, and that of an oxide of Al and Ti 1.5 eV too high. So a change in the barrier for electrons between insulators was no better than predicting none.", "caveats": ["By our own rule, a cell is partly crystallised if its cations' strongest Bragg peak is over half a perfect crystal's. Glassy ones have 0.15 to 0.4 of it, and some lie between.", "The hybrid's gaps of these glasses can miss those of real films by about 2 eV either way. Silica's is 9.9 eV against a measured 8.9 (Afanas'ev and Stesmans, 2000), and MgO's barriers on GaN are 2.3 eV for holes and 0.1 for electrons, against a measured 1.2 and 2.8 (Supardan and colleagues, 2019)."], "quench_ps": 14.7, "partly_crystallised": false, "density_g_cm3": 4.141, "optical_permittivity_zz": 5.428, "gap_ev": {"r2scan": 2.958, "hse06": 4.019, "dielectric_dependent_pbe0": 4.199, "dielectric_dependent_pbe0_with_vibrations": 4.004}, "cations": {"Ta": {"anions_around": 6.0, "median_bond_angstrom": 1.999}, "Ti": {"anions_around": 5.531, "median_bond_angstrom": 1.958}}, "largest_force_left_ev_angstrom": 0.022, "structure_from_learned_potential": {"lattice_angstrom": [[11.044, 0.0, 0.0], [0.0, 11.044, 0.0], [0.0, 0.0, 11.044]], "sites_fractional": [["O", 0.5479, 0.3127, 0.2096], ["O", 0.8636, 0.2509, 0.4077], ["O", 0.27, 0.4248, 0.5182], ["O", 0.7679, 0.0084, 0.5161], ["O", 0.844, 0.95, 0.8058], ["O", 0.3447, 0.608, 0.0997], ["Ti", 0.4118, 0.8973, 0.7384], ["Ti", 0.5822, 0.4526, 0.2847], ["Ti", 0.6793, 0.8559, 0.434], ["Ti", 0.3158, 0.1616, 0.6947], ["Ti", 0.163, 0.1489, 0.3082], ["Ti", 0.0431, 0.5418, 0.3568], ["Ti", 0.4726, 0.6357, 0.4982], ["N", 0.587, 0.9396, 0.793], ["O", 0.1756, 0.1533, 0.8592], ["O", 0.9761, 0.8773, 0.1706], ["Ti", 0.7486, 0.1781, 0.5127], ["N", 0.0137, 0.4778, 0.518], ["O", 0.0025, 0.6963, 0.3592], ["Ti", 0.2059, 0.5055, 0.1188], ["O", 0.1292, 0.677, 0.0637], ["O", 0.6524, 0.8674, 0.2516], ["Ti", 0.4058, 0.6459, 0.77], ["Ta", 0.4935, 0.6068, 0.0285], ["O", 0.4473, 0.4963, 0.3748], ["O", 0.8619, 0.3216, 0.1328], ["N", 0.4409, 0.5016, 0.8942], ["O", 0.2503, 0.1417, 0.1467], ["O", 0.3608, 0.7955, 0.8487], ["Ti", 0.1504, 0.9985, 0.5546], ["Ti", 0.9926, 0.0146, 0.8332], ["Ti", 0.129, 0.3529, 0.5527], ["O", 0.0246, 0.1689, 0.2147], ["Ti", 0.6779, 0.5984, 0.7299], ["O", 0.0179, 0.8612, 0.9318], ["O", 0.4495, 0.7631, 0.6429], ["N", 0.0912, 0.3766, 0.7285], ["O", 0.5977, 0.703, 0.4256], ["Ti", 0.5192, 0.9186, 0.1734], ["O", 0.4839, 0.0739, 0.2378], ["O", 0.139, 0.8466, 0.4787], ["N", 0.7937, 0.3227, 0.6197], ["O", 0.5688, 0.6809, 0.8672], ["Ti", 0.2929, 0.4029, 0.3544], ["O", 0.3947, 0.0645, 0.8319], ["O", 0.7679, 0.7304, 0.8206], ["O", 0.611, 0.1879, 0.4343], ["Ta", 0.7275, 0.9541, 0.6857], ["N", 0.5175, 0.5451, 0.6608], ["O", 0.532, 0.7784, 0.0553], ["Ta", 0.7669, 0.2767, 0.7871], ["O", 0.6865, 0.4448, 0.405], ["O", 0.0448, 0.4584, 0.1819], ["Ti", 0.2894, 0.8485, 0.366], ["O", 0.1803, 0.1781, 0.5896], ["O", 0.2974, 0.0148, 0.4062], ["O", 0.7087, 0.1297, 0.6869], ["N", 0.1076, 0.4343, 0.9623], ["O", 0.3041, 0.3784, 0.1659], ["O", 0.8916, 0.4715, 0.3294], ["Ti", 0.0505, 0.2785, 0.8525], ["O", 0.9323, 0.1765, 0.7707], ["O", 0.4365, 0.172, 0.0155], ["O", 0.2087, 0.5421, 0.296], ["O", 0.5833, 0.9847, 0.0196], ["O", 0.7072, 0.8088, 0.5968], ["Ti", 0.5546, 0.1022, 0.9035], ["Ti", 0.4139, 0.2209, 0.1801], ["Ti", 0.4652, 0.0968, 0.4283], ["Ti", 0.9467, 0.4508, 0.0401], ["O", 0.7934, 0.0616, 0.1654], ["O", 0.8879, 0.3458, 0.907], ["Ti", 0.8521, 0.1683, 0.0562], ["Ti", 0.0207, 0.86, 0.3485], ["O", 0.4339, 0.1424, 0.583], ["Ti", 0.906, 0.7235, 0.9128], ["O", 0.2407, 0.9405, 0.011], ["Ti", 0.2765, 0.0929, 0.9835], ["O", 0.3517, 0.2343, 0.3468], ["O", 0.9951, 0.6336, 0.8088], ["O", 0.2874, 0.9725, 0.6527], ["Ti", 0.1199, 0.8329, 0.0759], ["O", 0.2537, 0.5928, 0.7448], ["O", 0.8445, 0.8701, 0.3532], ["Ti", 0.9585, 0.305, 0.2834], ["O", 0.6926, 0.4523, 0.8024], ["N", 0.1226, 0.3092, 0.369], ["O", 0.5842, 0.2583, 0.8215], ["O", 0.3411, 0.7116, 0.4451], ["O", 0.984, 0.1105, 0.9828], ["O", 0.3595, 0.3118, 0.7393], ["O", 0.8799, 0.5962, 0.0205], ["Ti", 0.1192, 0.5241, 0.8091], ["O", 0.7346, 0.1547, 0.9366], ["O", 0.7814, 0.5775, 0.6032], ["O", 0.6013, 0.5419, 0.141], ["Ti", 0.8111, 0.9024, 0.1828], ["Ti", 0.6415, 0.8292, 0.9317], ["Ta", 0.8344, 0.4493, 0.5047], ["O", 0.7801, 0.8266, 0.0299], ["O", 0.0644, 0.0418, 0.403], ["O", 0.3988, 0.8409, 0.2418], ["O", 0.0511, 0.9782, 0.6848], ["O", 0.1687, 0.8493, 0.2503], ["O", 0.5425, 0.9499, 0.4544], ["Ti", 0.4961, 0.4026, 0.7752]]}, "structure_after_r2scan": {"lattice_angstrom": [[11.222, -0.025, -0.044], [-0.025, 10.886, 0.014], [-0.044, 0.014, 11.027]], "sites_fractional": [["O", 0.5439, 0.3149, 0.216], ["O", 0.8626, 0.2434, 0.4043], ["O", 0.2656, 0.4291, 0.5192], ["O", 0.7628, 0.0039, 0.5155], ["O", 0.8476, 0.9441, 0.7992], ["O", 0.3476, 0.6053, 0.0987], ["Ti", 0.4122, 0.9005, 0.7393], ["Ti", 0.5807, 0.4558, 0.2899], ["Ti", 0.6802, 0.8555, 0.4323], ["Ti", 0.3152, 0.161, 0.6953], ["Ti", 0.1641, 0.15, 0.3074], ["Ti", 0.046, 0.5374, 0.3545], ["Ti", 0.4723, 0.637, 0.5001], ["N", 0.5872, 0.9448, 0.7965], ["O", 0.1764, 0.1556, 0.8589], ["O", 0.9741, 0.8746, 0.1694], ["Ti", 0.7473, 0.1783, 0.5115], ["N", 0.014, 0.4789, 0.5178], ["O", 0.0064, 0.6938, 0.3528], ["Ti", 0.2064, 0.5078, 0.12], ["O", 0.1338, 0.6759, 0.0628], ["O", 0.6541, 0.869, 0.2517], ["Ti", 0.407, 0.6466, 0.7717], ["Ta", 0.4945, 0.6044, 0.0303], ["O", 0.4464, 0.4937, 0.3797], ["O", 0.8656, 0.3215, 0.1305], ["N", 0.4443, 0.4969, 0.8941], ["O", 0.2523, 0.1405, 0.1449], ["O", 0.365, 0.7973, 0.8506], ["Ti", 0.1515, 0.9946, 0.555], ["Ti", 0.9915, 0.0145, 0.8296], ["Ti", 0.1285, 0.3543, 0.5541], ["O", 0.0302, 0.1689, 0.2123], ["Ti", 0.6783, 0.603, 0.7265], ["O", 0.0151, 0.8602, 0.9325], ["O", 0.4477, 0.7655, 0.6427], ["N", 0.092, 0.3792, 0.7295], ["O", 0.5949, 0.7008, 0.4226], ["Ti", 0.5181, 0.9186, 0.1775], ["O", 0.4811, 0.0753, 0.2411], ["O", 0.1384, 0.843, 0.4768], ["N", 0.7948, 0.3241, 0.6169], ["O", 0.5661, 0.6807, 0.8688], ["Ti", 0.2933, 0.4038, 0.3568], ["O", 0.3935, 0.0655, 0.8346], ["O", 0.7621, 0.7309, 0.8216], ["O", 0.6067, 0.1922, 0.441], ["Ta", 0.7248, 0.9514, 0.6867], ["N", 0.5179, 0.5467, 0.6603], ["O", 0.5323, 0.7777, 0.0587], ["Ta", 0.7673, 0.2784, 0.7858], ["O", 0.6902, 0.4471, 0.4049], ["O", 0.0459, 0.4591, 0.1802], ["Ti", 0.2875, 0.8456, 0.3645], ["O", 0.1826, 0.1777, 0.5889], ["O", 0.3003, 0.0095, 0.4111], ["O", 0.7141, 0.1296, 0.685], ["N", 0.1058, 0.4341, 0.9609], ["O", 0.3021, 0.3774, 0.1676], ["O", 0.8948, 0.4673, 0.3291], ["Ti", 0.0506, 0.2793, 0.8531], ["O", 0.933, 0.1766, 0.7693], ["O", 0.4365, 0.1761, 0.0163], ["O", 0.21, 0.5437, 0.2946], ["O", 0.5817, 0.9871, 0.0243], ["O", 0.6978, 0.8046, 0.599], ["Ti", 0.5536, 0.1031, 0.9055], ["Ti", 0.4114, 0.2229, 0.1803], ["Ti", 0.4651, 0.0958, 0.4308], ["Ti", 0.9489, 0.453, 0.0391], ["O", 0.7989, 0.063, 0.1664], ["O", 0.8874, 0.3473, 0.9045], ["Ti", 0.8525, 0.1681, 0.0517], ["Ti", 0.021, 0.8597, 0.3452], ["O", 0.4338, 0.1305, 0.5889], ["Ti", 0.9037, 0.7257, 0.9094], ["O", 0.2371, 0.939, 0.0084], ["Ti", 0.2773, 0.0931, 0.9822], ["O", 0.3475, 0.2338, 0.3492], ["O", 0.9921, 0.6371, 0.8055], ["O", 0.2819, 0.9683, 0.6585], ["Ti", 0.1185, 0.8337, 0.076], ["O", 0.2558, 0.5928, 0.7543], ["O", 0.846, 0.8659, 0.3539], ["Ti", 0.9581, 0.3008, 0.283], ["O", 0.6951, 0.4543, 0.7991], ["N", 0.1213, 0.3113, 0.3689], ["O", 0.5873, 0.2574, 0.8181], ["O", 0.3398, 0.7092, 0.4457], ["O", 0.9841, 0.1114, 0.9807], ["O", 0.3621, 0.3129, 0.7344], ["O", 0.8817, 0.6006, 0.0216], ["Ti", 0.1174, 0.529, 0.8103], ["O", 0.7349, 0.1532, 0.9343], ["O", 0.7841, 0.5804, 0.6028], ["O", 0.6015, 0.5419, 0.1437], ["Ti", 0.8115, 0.9009, 0.1837], ["Ti", 0.6381, 0.8306, 0.9349], ["Ta", 0.8366, 0.4526, 0.5042], ["O", 0.7771, 0.8304, 0.0293], ["O", 0.0687, 0.0413, 0.4016], ["O", 0.3968, 0.8403, 0.2411], ["O", 0.0504, 0.9776, 0.6828], ["O", 0.1672, 0.8543, 0.2474], ["O", 0.5444, 0.949, 0.4492], ["Ti", 0.4983, 0.4019, 0.7725]]}, "run_times": ["r²SCAN and HSE06 on the channel's crystal in our DFT code (4 atoms): 11 s on 16 vCPUs (Intel Xeon).", "melt and quench of the insulator on the channel with PET-MAD, 10 runs (286 atoms): 1,204 to 2,540 s each on 16 vCPUs (AMD EPYC, Intel Xeon).", "r²SCAN relaxation of the stack in our DFT code, 10 runs (376 atoms): 294 to 1,005 s each on 16 vCPUs (AMD EPYC, Intel Xeon).", "melt, quench and vibrations of the glass with PET-MAD, on its energy's gradient, 6 runs (106 atoms): 3,143 to 3,924 s each on 4 vCPUs (AMD EPYC).", "r²SCAN relaxation of the glass in our DFT code, 6 runs (106 atoms): 143 to 708 s each on 16 vCPUs (AMD EPYC, Intel Xeon).", "levels of the glass in our DFT code, once with HSE06 and twice with dielectric-dependent PBE0, 6 runs (106 atoms): 337 to 594 s each on 16 vCPUs (AMD EPYC)."]}